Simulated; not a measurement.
{"material": "amorphous As₂₈Sb₂₇Te₄₅", "family": "selector and phase-change alloys", "design": {"base": "Te", "second": "As", "second_percent": 28, "third": "Sb", "third_percent": 27, "fourth": null, "fourth_percent": 0}, "nominal_atomic_percent": {"As": 28.0, "Sb": 27.0, "Te": 45.0}, "method": "One cell of this glass, which learned potentials quenched from the melt and DFT then relaxed. One cell's values scatter about the glass's. The melts were cooled under a load, which was chosen to bring six trial glasses near their measured densities. So fast a quench leaves more disorder than a real glass has, and the composition may really crystallise or unmix. VASP then calculated the cells in r²SCAN+rVV10 at one k-point, without spin. A cell counts as relaxed if no force is over 0.15 eV/Å. A learned potential proposes how the ions follow a strain or a field, and directions in which it slides are pinned. That can leave one cell's modulus a fifth too high. The moduli are Voigt's averages, an upper bound. Neighbours are counted within 0.4 Å of the sum of their covalent radii but not across four-membered rings, and their means are over the atoms. The mean bond length averages each kind of bond's median. The formation energy is from the elements' crystals and molecules, whose runs had their own cutoff and k-meshes, with no correction. The electrons' responses are plain r²SCAN's. The spectrum is of independent electrons on a finer mesh, with the empty bands raised by HSE06's shift. Tauc's line is fitted where α is 100,000 to 400,000 per cm. The index is at 1550 nm, from that spectrum alone. The index leaves out the defects' absorption, below the Tauc gap or under 0.25 eV in r²SCAN. A nearly gapless cell's index can be a fifth from the others'.", "check_against_measurements": {"summary": "Against measurements on chalcogenide films and glasses, this method's mean error, and its root-mean-square error in a change, were: density 3% low and 4% (32 cases, and 1 with no value); Young's modulus 14% low and 20% (32 cases); index 7% high and 11% (18 cases); dielectric constant κ 4% high and 24% (8 cases, and 2 with no value); Tauc gap 22% low and 29% (27 cases). Over amorphous materials of all sorts, they were 1% high and 2% for 50 bond lengths, and 1% high and 13% for 53 coordination numbers. Between like materials the Tauc gap did no better than predicting no change. There were too few cases to judge dielectric constant κ. No formation energy or thermal conductivity was compared.", "properties": {"density": {"bar": "met", "least_change_taken_as_resolved": "10%"}, "Young's modulus": {"bar": "missed, with an error in a change of 20%, against a bar of 13% and 44% for predicting no change", "least_change_taken_as_resolved": "22%"}, "refractive index": {"bar": "missed, with an error in a change of 11%, against a bar of 3.5% and 22% for predicting no change", "least_change_taken_as_resolved": "13%"}, "mean bond length": {"bar": "missed, with an error in a change of 2.7% among films, against a bar of 2% and 22% for predicting no change", "least_change_taken_as_resolved": "4%"}, "mean coordination number": {"bar": "missed, with an error in a change of 13% (15% among films), against a bar of 10% and 69% for predicting no change", "least_change_taken_as_resolved": "17%"}}, "failed": {"Tauc gap, between like materials": "an error in a change of 29%, against a bar of 9% and 24% for predicting no change"}}, "atoms_in_the_cell": {"As": 29, "Sb": 27, "Te": 46}, "density_g_per_cm3": 5.637, "youngs_modulus_gpa": 25.642, "mean_coordination": 2.745, "mean_bond_length_angstrom": 2.777, "formation_energy_ev_per_atom": 0.047, "refractive_index": 4.985, "tauc_gap_ev": 0.635, "bulk_modulus_gpa": 19.884, "shear_modulus_gpa": 9.977, "hse06_gap_between_levels_at_gamma_ev": 0.907, "failures": ["It gave no response to a field. The electrons didn't reach self-consistency."], "structure_from_the_learned_potential": {"cubic_cell_side_angstrom": 14.678, "positions_angstrom": {"As": [[6.539, 5.07, 9.822], [14.245, 7.136, 9.557], [0.712, 1.249, 0.687], [4.693, 8.223, 10.805], [0.369, 4.661, 6.508], [5.793, 13.121, 12.374], [5.607, 8.539, 1.897], [3.256, 2.92, 8.34], [8.309, 6.881, 14.459], [0.867, 4.623, 2.907], [9.395, 8.394, 12.785], [1.277, 2.358, 6.915], [13.95, 0.942, 2.689], [7.998, 6.57, 3.467], [2.29, 1.259, 9.956], [0.63, 4.969, 8.975], [10.862, 13.462, 8.853], [13.806, 10.536, 5.316], [6.131, 6.241, 13.597], [0.429, 13.716, 3.702], [6.955, 2.458, 7.803], [3.691, 4.698, 11.851], [6.766, 7.023, 11.339], [5.475, 3.19, 11.054], [4.97, 8.352, 14.195], [0.077, 1.24, 8.757], [7.055, 13.917, 14.379], [4.782, 1.623, 6.891], [8.032, 8.35, 1.738]], "Sb": [[2.29, 0.405, 5.088], [1.823, 10.641, 11.187], [11.76, 9.86, 6.881], [10.997, 2.732, 8.239], [13.696, 13.116, 5.92], [5.134, 0.942, 0.829], [6.214, 13.484, 7.72], [9.378, 12.049, 10.626], [1.349, 9.546, 0.61], [13.309, 7.412, 7.073], [8.365, 11.592, 0.454], [4.906, 3.423, 4.712], [3.114, 10.851, 6.637], [10.155, 6.755, 9.665], [1.712, 13.579, 14.33], [8.948, 4.285, 0.62], [11.994, 14.202, 1.465], [2.859, 6.412, 3.065], [12.792, 10.925, 13.078], [7.15, 10.603, 4.937], [8.757, 2.78, 4.273], [6.244, 9.537, 8.956], [12.505, 3.281, 0.774], [12.228, 10.52, 3.136], [0.968, 8.194, 4.327], [8.828, 0.911, 13.191], [13.058, 11.891, 9.085]], "Te": [[5.154, 12.694, 5.191], [1.497, 13.381, 7.384], [1.107, 9.418, 8.105], [0.15, 8.806, 12.743], [11.091, 9.149, 14.661], [2.473, 10.457, 3.69], [10.961, 13.524, 4.218], [13.303, 1.137, 13.736], [10.414, 5.775, 2.626], [7.352, 10.118, 12.701], [0.176, 4.848, 0.375], [12.643, 6.197, 11.405], [8.998, 4.293, 10.507], [6.268, 5.013, 2.267], [2.758, 5.643, 6.104], [14.164, 12.003, 0.935], [10.988, 4.242, 13.312], [2.759, 6.957, 0.094], [1.706, 2.989, 11.914], [9.629, 1.387, 1.424], [3.516, 6.203, 9.624], [5.772, 11.173, 1.79], [3.334, 13.742, 2.01], [7.401, 4.54, 6.24], [11.295, 0.808, 10.393], [8.363, 11.573, 7.349], [3.979, 0.339, 12.731], [4.279, 12.047, 9.282], [5.079, 8.676, 6.539], [6.223, 1.104, 3.694], [11.637, 3.585, 4.47], [10.51, 13.003, 13.076], [8.066, 7.621, 7.839], [8.779, 0.95, 6.526], [13.422, 3.348, 9.871], [6.709, 3.051, 13.42], [11.635, 9.868, 10.495], [0.045, 12.925, 11.31], [8.451, 12.763, 3.275], [3.379, 11.076, 13.62], [11.027, 5.737, 7.164], [10.252, 9.017, 4.635], [7.461, 14.43, 10.705], [12.676, 1.629, 6.209], [2.591, 2.604, 2.88], [13.718, 8.137, 2.207]]}}, "structure_relaxed_by_dft": {"cubic_cell_side_angstrom": 14.944, "positions_angstrom": {"As": [[6.561, 5.255, 10.137], [14.334, 7.233, 9.365], [0.652, 0.81, 1.165], [4.742, 8.409, 11.122], [0.141, 4.518, 6.48], [6.072, 13.301, 12.793], [5.985, 8.55, 1.959], [3.18, 3.01, 8.505], [8.656, 6.978, 14.671], [0.68, 4.818, 2.353], [9.672, 8.625, 13.082], [1.167, 2.359, 7.156], [13.91, 1.032, 2.966], [8.692, 6.758, 3.466], [2.312, 1.303, 10.142], [0.504, 5.02, 8.906], [10.905, 13.788, 9.209], [14.176, 10.768, 5.4], [6.376, 6.466, 13.882], [0.216, 14.092, 3.978], [6.824, 2.863, 8.032], [3.821, 4.71, 12.374], [6.865, 7.252, 11.583], [5.609, 3.304, 11.374], [5.32, 8.608, 14.512], [0.035, 1.249, 9.064], [7.237, 14.165, 14.837], [4.82, 1.572, 7.263], [8.43, 8.476, 1.672]], "Sb": [[2.117, 0.438, 5.354], [1.743, 10.904, 11.086], [12.077, 9.909, 6.852], [11.234, 2.793, 8.58], [13.779, 13.334, 6.195], [5.243, 1.01, 0.831], [6.527, 13.666, 7.879], [9.538, 12.313, 11.032], [1.509, 9.814, 0.568], [13.328, 7.309, 6.862], [8.498, 11.878, 0.859], [4.547, 3.007, 4.967], [3.213, 11.216, 6.933], [10.065, 7.007, 9.636], [2.196, 13.647, 14.481], [9.239, 4.275, 0.527], [12.318, 14.48, 1.367], [2.87, 6.27, 3.009], [13.088, 11.018, 13.269], [7.459, 10.894, 5.049], [8.561, 2.938, 4.291], [6.289, 9.461, 9.037], [12.992, 3.56, 0.453], [12.693, 10.644, 3.108], [1.284, 8.366, 4.313], [9.056, 0.809, 13.555], [13.073, 12.135, 9.297]], "Te": [[5.418, 12.923, 5.357], [1.404, 13.709, 7.523], [1.214, 9.759, 8.524], [0.234, 9.02, 12.68], [11.535, 9.114, 14.858], [2.675, 10.588, 3.298], [11.394, 13.419, 3.977], [13.926, 1.26, 14.057], [10.928, 5.753, 2.464], [7.64, 10.337, 13.368], [0.133, 5.374, 14.767], [12.723, 6.295, 11.181], [9.032, 4.523, 10.628], [6.889, 5.032, 2.557], [2.524, 5.566, 6.105], [14.404, 12.367, 0.907], [11.202, 4.161, 13.352], [2.95, 7.318, 0.159], [1.834, 2.984, 12.189], [9.8, 1.567, 1.547], [3.294, 6.359, 10.344], [5.961, 11.182, 2.145], [3.552, 14.017, 2.044], [6.685, 4.662, 6.006], [11.464, 0.849, 10.769], [8.58, 11.712, 7.634], [4.187, 0.218, 12.901], [4.457, 12.232, 9.341], [4.99, 8.939, 6.627], [6.268, 1.108, 3.667], [11.624, 3.614, 4.514], [10.778, 13.195, 13.455], [7.945, 7.498, 7.756], [8.713, 1.385, 6.963], [13.727, 3.436, 10.144], [6.955, 3.034, 13.67], [11.756, 10.087, 10.749], [14.804, 13.158, 11.34], [8.64, 13.33, 3.764], [3.577, 11.248, 13.958], [11.03, 5.791, 7.213], [10.464, 9.345, 4.595], [7.598, 14.671, 11.073], [12.686, 1.648, 6.435], [2.271, 2.721, 2.003], [14.199, 8.178, 2.354]]}}, "run_times": ["melt and quench on a learned NEP in LAMMPS, and an anneal on PET-MAD-S 1.6, 6 runs (98 to 102 atoms): 1,030 to 1,570 s each on 4 vCPUs (AMD EPYC).", "r²SCAN+rVV10 relaxation in VASP, 6 runs (98 to 102 atoms): 710 to 2,574 s each on 16 vCPUs (AMD EPYC, Intel Xeon).", "r²SCAN response to a field in VASP (98 atoms): 6,892 s on 16 vCPUs (AMD EPYC).", "r²SCAN+rVV10 force constants in VASP (98 atoms): 493 s on 16 vCPUs (Intel Xeon).", "r²SCAN+rVV10 elastic constants in VASP, 5 runs (98 to 102 atoms): 985 to 1,616 s each on 16 vCPUs (AMD EPYC, Intel Xeon).", "HSE06 levels in VASP, 4 runs (98 to 102 atoms): 155 to 274 s each on 16 vCPUs (AMD EPYC, Intel Xeon).", "r²SCAN optical spectrum in VASP, 4 runs (98 to 102 atoms): 445 to 905 s each on 16 vCPUs (AMD EPYC, Intel Xeon).", "r²SCAN response to a field in VASP, with no result, 3 runs: 94 to 9,435 s each on 16 vCPUs (AMD EPYC).", "r²SCAN+rVV10 elastic constants in VASP, with no result: 1,751 s on 16 vCPUs (AMD EPYC)."]}